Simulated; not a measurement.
{"formula": "Y5MgCo2", "space_group": "Immm", "property": "a calculation that gave no result", "of": {"calculation": "magnetocrystalline anisotropy", "settings": {"functional": "r2SCAN", "self-consistent": false}}, "method": {"name": "magnetocrystalline anisotropy, for the crystal as relaxed in r²SCAN", "program": "dft"}, "notes": ["The remaining notes are on the crystal's structure and ground state.", "r²SCAN puts the magnetic metals Cr, Fe and Co too low in energy beside many of their compounds, so one that has been made can seem unstable, most of all where that element is among its competing phases."], "caution": "The crystal's structure or ground state is in some doubt; see the notes after the results.", "structure": {"cell": {"a": 3.924, "b": 7.192, "c": 14.911}, "sites": [["Y", "2a", 0, 0, 0], ["Y", "8l", 0, 0.2498, 0.3449], ["Mg", "2d", 0.5, 0, 0.5], ["Co", "4i", 0, 0, 0.1886]], "relaxed_in": "r²SCAN", "starting_structure": "a calculated one from the Alexandria database"}, "ground_state": {"method": "r²SCAN", "program": "dft", "energy_above_hull_meV_per_atom": 147, "magnetic_order": "antiferromagnetic", "kind_of_order_is_decided_in_this_method": false}, "notes_on_the_results": {"notes": ["The anisotropy is not settled, since the spins' response to spin–orbit coupling comes out unstable. An unstable response may be the method's fault, or the calculated collinear order may be no minimum.", "The remaining notes are on the crystal's structure and ground state.", "The magnetic order is undecided, since the lowest states are too close to rank with confidence. DFT often gives a metal weak moments that the real one lacks, so this one's may not be real."]}, "run_times": {"this_calculation": ["r²SCAN single point with force-theorem magnetic anisotropy, stopped by an error, 3 runs (16 atoms, 108 k-points, spin-polarised): 3.7 to 9.6 min each on 16 vCPUs (Intel Xeon), summing to 19 min."]}}